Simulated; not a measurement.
{"formula": "ScAu4Al3", "space_group": "R-3m", "property": "optical response and colour of a metal", "method": {"name": "r²SCAN", "program": "dft", "known_error": "In our tests on 21 metals, its reflectance near 633 nm missed the measured one by 4 percentage points in the median, but by 19 to 28 in copper, TiN and AuAl₂, and in an earlier test by 38 in VN."}, "notes": ["The spectrum is that of independent particles, without local fields or spin–orbit coupling. The free electrons' damping isn't calculated, but taken as 0.1 eV. The transitions between bands are smeared by 0.1 eV, and their lifetimes, which would smooth peaks and dips, are left out.", "A reflectance is a flat surface's at normal incidence, and the colour is that of its mirror reflection in daylight. They and ε are means over polarisations. The film is free-standing and has that mean ε, and the sunlight is AM1.5G. The sphere is far smaller than the wavelength, and a value for a range is a mean over photon energy.", "r²SCAN puts the filled d bands of Au too high, so any transitions from them begin too low, in a true metal by some tenths of an eV.", "The lowest plasmon is taken as the first energy at which ε₁ rises through zero with an ε₂ under 2, or under 5 if that zero is sharp. The strongest peak of energy loss can lie far higher. Over 8 eV ε₁ often grazes zero, so the plasmon can be many eV wide, and another zero could have counted. Its energy hasn't been tested against measurement."], "structure": {"cell": {"a": 4.422, "c": 24.195}, "sites": [["Sc", "3a", 0, 0, 0], ["Au", "6c", 0, 0, 0.1294], ["Au", "6c", 0, 0, 0.39], ["Al", "3b", 0, 0, 0.5], ["Al", "6c", 0, 0, 0.2539]], "relaxed_in": "r²SCAN", "starting_structure": "a calculated one from the Alexandria database"}, "values": {"unscreened_plasma_energy_of_free_electrons_eV": 5.8, "least_unscreened_plasma_energy_over_polarisations_eV": 5.64, "polarisation_of_plasmon_and_onset": "none, as they are those of the mean ε", "lowest_plasmon_eV": 12.65, "interband_onset_eV": null, "reflectance_percent": {"450 nm": 59, "550 nm": 62, "633 nm": 62, "650 nm": 62}, "permittivity_at_633_nm": {"ε1": -8.0, "ε2": 20}, "interband_ε2": {"0.5 eV": 72, "0.75 eV": 61, "1 eV": 45, "1.25 eV": 33, "1.5 eV": 26, "2 eV": 19, "3 eV": 15, "5 eV": 4.3}, "plasmonic_quality_−ε1/ε2_at_633_nm": 0.41, "colour_CIELAB": {"L*": 83, "a*": -1, "b*": 2, "C*": 3}, "sunlight_absorbed_by_an_opaque_piece_percent": 31, "daylight_through_a_10_nm_film_percent": 22, "width_of_hyperbolic_range_eV": 0.0, "absorption_of_a_small_sphere_in_water_um2_per_um3": {"400 to 700 nm": 15, "700 to 1350 nm": 3.9}, "mean_interband_ε2_from_800_to_2500_nm": 46}, "ground_state": {"method": "r²SCAN", "program": "dft", "energy_above_hull_meV_per_atom": 103, "magnetic_order": "none"}, "notes_on_the_results": {"notes": ["The free electrons' plasma energy is 5.80 eV (5.6 across c and 6.1 along c). The mean ε₁ first rises through zero at 6.83 eV, but with an ε₂ of 3.9 that is too damped to count as a plasmon. With such a loss a zero counts only if its width is under a fifth of its energy, and this one's width is 4.94 eV. The lowest zero that is sharp, or has little loss, is the plasmon at 12.65 eV.", "Up to 8 eV, the mean ε₂ of the transitions between bands has a local peak of 4.8 at 7.4 eV. It is already over 1 at 0.3 eV, the lowest energy that is looked at, so no onset is given. A clear window, in which it stays under 1 just above the plasmon, is looked for only where the plasmon lies under 5 eV.", "At 633 nm, by axis, ε is −3.9 + 18i across c and −16 + 23i along c. Depending on the polarisation, it reflects 57% across c and 71% along c, a contrast of 15 points by the unrounded values.", "The absorption of a small sphere of it in water has no strong, clear peak between 0.5 and 5 eV, but rises to 114 μm² per μm³ by 5 eV. The sphere's plasmon needs ε₁ near −3.5 and a small ε₂.", "From 6.56 eV to 7.31 eV, ε₁ is negative for one polarisation and positive for another. But to count as hyperbolic it has to be larger in size than ε₂ in both, and no such range is 0.05 eV wide. Within that stretch it comes nearest at 6.75 eV, where ε is −0.34 + 4.0i across c and 0.28 + 3.4i along c."]}, "run_times": {"this_property": ["r²SCAN single point with independent-particle optics (8 atoms, 500 k-points, 95 bands, k·p interpolation between the k-points): 80 s on 4 vCPUs (Intel Xeon)."]}}